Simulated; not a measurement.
{"formula": "La6RuPt3", "space_group": "P2_1/c", "property": "plasma frequency and Fermi velocity", "method": {"name": "r²SCAN", "program": "The DFT code and BoltzTraP2 26.3.1", "known_error": "In our tests on 28 metals, its plasma frequencies missed the measured ones by 13% in the median and were mostly too high, most of all in the magnets Fe and FeSn, at 1.7 and 2.6 times the measured."}, "notes": ["BoltzTraP2 interpolated the bands from 15062 irreducible k-points. The sums over the Fermi surface are at 300 K, without spin–orbit coupling. The plasma frequency is Drude's, unscreened. All electrons are taken to have one mean free path λ, which isn't calculated. Correlations that make electrons heavier are left out."], "structure": {"cell": {"a": 7.116, "b": 7.738, "c": 12.838, "beta": 122.75}, "sites": [["La", "4e", 0.0838, 0.0671, 0.244], ["La", "4e", 0.2554, 0.6885, 0.0817], ["La", "4e", 0.3862, 0.177, 0.0748], ["Ru", "2a", 0, 0, 0], ["Pt", "2d", 0.5, 0, 0.5], ["Pt", "4e", 0.3004, 0.101, 0.7551]], "relaxed_in": "r²SCAN", "starting_structure": "a calculated one from the Alexandria database"}, "values": {"plasma_frequency_eV": 1.65, "rms_fermi_velocity_1e5_m_per_s": 2.3, "resistivity_times_mean_free_path_1e-16_ohm_m2": 45.8, "lowest_plasma_frequency_eV": 1.56, "highest_plasma_frequency_eV": 1.71, "resistivity_times_mean_free_path_along_best_axis_1e-16_ohm_m2": 43.2, "resistivity_times_mean_free_path_along_worst_axis_1e-16_ohm_m2": 51.0}, "ground_state": {"method": "r²SCAN", "program": "dft", "energy_above_hull_meV_per_atom": 37, "magnetic_order": "none"}, "notes_on_the_results": {"notes": ["The plasma frequency is 1.71 eV at 7° from a, 1.69 along b and 1.56 at 7° from the normal to the ab plane, with a root mean square of 1.65. On their own k-mesh, these sums have 0.59 states per eV and atom at the Fermi level.", "The resistivity times λ is 43.2 × 10⁻¹⁶ Ω m² at 16° from the normal to the bc plane, 44.0 along b and 51.0 at 16° from c, with a harmonic mean of 45.8."]}, "run_times": {"this_property": ["r²SCAN single point with band energies, 46 runs (20 atoms, 72 k-points): from 27 s (bands at 104 k-points) to 4.3 min (bands at 655 k-points) on 16 vCPUs, summing to 1.9 h.", "BoltzTraP2, band interpolation and Boltzmann transport, 5 runs (20 atoms): from 3 s (11 bands, 44 irreducible k-points) to 17 s (12 bands, 1,962 irreducible k-points) on 4 vCPUs (AMD EPYC), summing to 31 s.", "BoltzTraP2, band interpolation and Boltzmann transport, 2 runs (20 atoms, 12 bands): 62 s (5,426 irreducible k-points) and 8.7 min (15,062 irreducible k-points) on 32 vCPUs (AMD EPYC).", "Together these used 35 vCPU-hours."]}}